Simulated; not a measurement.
{"formula": "CuGaOS", "space_group": "P2_1/c", "property": "electric field gradients and quadrupole couplings", "method": {"name": "r²SCAN", "program": "dft", "known_error": "In our tests on 74 crystals, 83 quadrupole couplings of various elements lay typically 10% from the measured ones, and within 25% four times in five, though small ones can be far off."}, "notes": ["The gradients are for atoms at rest. Vzz is the tensor's principal value of largest size. A coupling is the size of eQVzz/h, for the isotope's tabulated quadrupole moment Q (Stone, IAEA, INDC(NDS)-0833, 2021).", "The remaining notes are on the crystal's structure and ground state.", "r²SCAN puts Cu's and Ag's filled d levels too high, so such a compound's gap is typically 0.6 to 1.1 eV too narrow, and can close."], "structure": {"cell": {"a": 8.684, "b": 5.255, "c": 5.885, "beta": 86.36}, "sites": [["Cu", "4e", 0.0229, 0.2453, 0.4939], ["Ga", "4e", 0.3911, 0.0846, 0.6726], ["O", "4e", 0.468, 0.1906, 0.3785], ["S", "4e", 0.1461, 0.5138, 0.2384]], "relaxed_in": "r²SCAN", "starting_structure": "a calculated one from the Open Quantum Materials Database"}, "values": {"sites": {"Cu": {"Vzz_1e21_V_per_m2": 3.11, "asymmetry": 0.69, "Vzz_axis": "at 84° to its shortest bond (to S)", "isotope": "63Cu", "quadrupole_coupling_size_MHz": 16.6, "highest_NQR_line_MHz": 8.91}, "Ga": {"Vzz_1e21_V_per_m2": 7.44, "asymmetry": 0.61, "isotope": "69Ga", "quadrupole_coupling_size_MHz": 30.8, "highest_NQR_line_MHz": 16.3}, "O": {"Vzz_1e21_V_per_m2": -8.76, "asymmetry": 0.25, "isotope": "17O", "quadrupole_coupling_size_MHz": 5.42, "highest_NQR_line_MHz": 1.61}, "S": {"Vzz_1e21_V_per_m2": 10.2, "asymmetry": 0.27, "isotope": "33S", "quadrupole_coupling_size_MHz": 17.2, "highest_NQR_line_MHz": 8.7}}}, "ground_state": {"method": "r²SCAN", "program": "dft", "energy_above_hull_meV_per_atom": 90, "magnetic_order": "none"}, "notes_on_the_results": {"notes": ["By Löwdin's projections, Cu's d orbitals hold 9.83 electrons, and dxy + dx²−y² − (dxz + dyz)/2 − dz² is −0.01, with z along the axis of Vzz. These counts move charge from anions to cations, so they compare only between sites with like neighbours, and to about 0.03 electron. A positive imbalance makes Vzz more positive, but uneven p orbitals, which aren't counted, often outweigh it."]}, "run_times": {"this_property": ["r²SCAN single point with electric field gradients (16 atoms, 150 k-points): 10 s on 16 vCPUs (Intel Xeon).", "r²SCAN single point (16 atoms, 150 k-points): 8 s on 16 vCPUs (AMD EPYC).", "Together these used 4.8 vCPU-minutes."]}}